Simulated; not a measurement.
{"formula": "NbSe5", "space_group": "Cmcm", "property": "optical response and colour of a metal", "method": {"name": "r²SCAN+rVV10", "program": "dft", "known_error": "In our tests on 21 metals, its reflectance near 633 nm missed the measured one by 4 percentage points in the median, but by 19 to 28 in copper, TiN and AuAl₂, and in an earlier test by 38 in VN."}, "notes": ["The spectrum is that of independent particles, without local fields or spin–orbit coupling. The free electrons' damping isn't calculated, but taken as 0.1 eV. The transitions between bands are smeared by 0.1 eV, and their lifetimes, which would smooth peaks and dips, are left out.", "Local fields would change ε most for light polarised perpendicular to its layers.", "The lowest plasmon is taken as the first energy at which ε₁ rises through zero with an ε₂ under 2, or under 5 if that zero is sharp. The strongest peak of energy loss can lie far higher."], "structure": {"cell": {"a": 3.522, "b": 13.609, "c": 12.481}, "sites": [["Nb", "4c", 0, 0.1965, 0.25], ["Se", "4c", 0, 0.8393, 0.25], ["Se", "8f", 0, 0.2901, 0.063], ["Se", "8f", 0, 0.4255, 0.6572]], "relaxed_in": "r²SCAN+rVV10", "starting_structure": "a calculated one from the Alexandria database"}, "values": {"unscreened_plasma_energy_of_free_electrons_eV": 3.36, "least_unscreened_plasma_energy_over_polarisations_eV": 0.8, "polarisation_of_plasmon_and_onset": "along c", "lowest_plasmon_eV": 7.59, "interband_onset_eV": null, "reflectance_percent": {"450 nm": 30, "550 nm": 37, "633 nm": 42, "650 nm": 44}, "permittivity_at_633_nm": {"ε1": 0.95, "ε2": 7.4}, "dip_in_reflectance": {"wavelength_nm": 430, "reflectance_percent": 29}, "interband_ε2": {"0.5 eV": 36, "0.75 eV": 28, "1 eV": 16, "1.25 eV": 12, "1.5 eV": 12, "2 eV": 7.0, "3 eV": 5.9, "5 eV": 10}, "colour_CIELAB": {"L*": 68, "a*": 1, "b*": 9, "C*": 9}, "sunlight_absorbed_by_an_opaque_piece_percent": 57, "daylight_through_a_10_nm_film_percent": 48, "width_of_hyperbolic_range_eV": 0.06, "absorption_of_a_small_sphere_in_water_um2_per_um3": {"400 to 700 nm": 17, "700 to 1350 nm": 5.5}, "mean_interband_ε2_from_800_to_2500_nm": 20}, "ground_state": {"method": "r²SCAN+rVV10", "program": "dft", "energy_above_hull_meV_per_atom": 61, "magnetic_order": "none"}, "notes_on_the_results": {"notes": ["A reflectance is a flat surface's at normal incidence, and the colour is that of its mirror reflection in daylight. They and ε are means over polarisations. The film is free-standing, and the sunlight is AM1.5G. The sphere is far smaller than the wavelength, and a value for a range is a mean over photon energy. The dip is the lowest clear local minimum from 390 to 750 nm, and its place is only rough.", "The crystal is so anisotropic that the film is calculated from the whole tensor of ε, and not from its mean. The film's value is the daylight that passes through flat grains which are much wider than the wavelength, averaged over all their orientations, for unpolarised light that falls face on. A single crystal 10 nm thick would pass 40 to 56%, depending on its orientation. A film whose grains are far smaller than its thickness would pass 48%, by Bruggeman's effective medium. We haven't tested either model of the grains against a measured film, and grains of a size between them can give a value outside both.", "The free electrons' plasma energy is 3.36 eV (3.8 along a, 0.8 along b and 4.3 along c). The plasmon is given for light polarised along c, where the crystal conducts best. That polarisation's ε₁ first rises through zero at 2.22 eV, but with an ε₂ of 8.7 that is too damped to count as a plasmon. The lowest zero that is sharp, or has little loss, is the plasmon at 7.59 eV. By axis, the lowest plasmons are: 7.64 eV (a zero at 2.56 eV is too damped) along a, none under 8 eV (a zero at 0.20 eV is too damped) along b and 7.59 eV (a zero at 2.22 eV is too damped) along c.", "Up to 8 eV, the mean ε₂ of the transitions between bands has local peaks of 39 at 0.6 eV and 13 at 4.1 eV. For light polarised along c, the ε₂ of the transitions between bands is already over 1 at 0.3 eV, the lowest energy that is looked at, so no onset is given. A clear window, in which it stays under 1 just above the plasmon, is looked for only where the plasmon lies under 5 eV.", "At 633 nm, by axis, ε is −3.9 + 10i along a, 9.3 + 1.5i along b and −2.5 + 11i along c. Depending on the polarisation, it reflects 52% along a, 26% along b and 49% along c, a contrast of 26 points.", "Between 0.5 and 5 eV, a small sphere of it in water absorbs with its most prominent peak at 2.68 eV, where its cross-section for each volume is 21 μm² per μm³ and ε is 0.77 + 6.7i for the polarisation that absorbs most. By 5 eV that cross-section has risen further, to 44. The sphere's plasmon needs ε₁ near −3.5 and a small ε₂.", "From 0.3 eV, the lowest energy that is looked at, to 0.36 eV the crystal is hyperbolic: ε₁ is negative for one polarisation and positive for another, and in both larger in size than ε₂. The loss matters least at 0.32 eV, where ε is −67 + 64i along a, 7.5 + 5.4i along b and −101 + 72i along c. Its upper end is set by the negative ε₁, and just beyond it ε is −62 + 67i along c."]}, "run_times": {"this_property": ["r²SCAN+rVV10 single point with independent-particle optics (12 atoms, 192 k-points, 93 empty bands): 18 min on 16 vCPUs (AMD EPYC)."]}}